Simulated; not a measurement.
{"formula": "CsTlBr3", "space_group": "R-3", "property": "band gap under pressure", "method": {"name": "r²SCAN+rVV10, from cells of slightly less and more volume with the shape and atoms relaxed, at 0 K", "program": "dft", "known_error": "In our tests of r²SCAN on nine mostly stiff crystals without moments, the gap's dE/d ln V was on average 1.0 eV from the measured one and its dE/dP 7 meV per GPa, though a soft crystal's error per GPa can be many times that."}, "notes": ["The slopes leave out spin–orbit coupling, which can change them."], "caution": "Some of these results are doubtful; see the notes after them.", "structure": {"cell": {"a": 8.32, "c": 19.149}, "sites": [["Cs", "6c", 0, 0, 0.2503], ["Tl", "3a", 0, 0, 0], ["Tl", "3b", 0, 0, 0.5], ["Br", "18f", 0.0253, 0.4558, 0.749]], "relaxed_in": "r²SCAN+rVV10", "starting_structure": "a calculated one from the Open Quantum Materials Database"}, "values": {"gap_slope_with_pressure_meV_per_GPa": -114, "gap_slope_with_log_volume_eV": 2.1, "least_direct_gap_slope_with_log_volume_eV": 1.97, "hydrostatic_bulk_modulus_GPa": 18.5}, "ground_state": {"method": "r²SCAN+rVV10", "program": "dft", "energy_above_hull_meV_per_atom": 18, "band_gap_eV": 0.72, "band_gap_with_spin_orbit_eV": 0.69, "magnetic_order": "none"}, "notes_on_the_results": {"notes": ["With 2% less and more volume (steps of 0.02 in ln V), and the shape and atoms relaxed, the pressure changes by +0.39 and −0.35 GPa, which is a bulk modulus of 18.5 GPa. Each 1% of volume changes a by 0.18% and c by 0.64%.", "The r²SCAN+rVV10 gap changes by −41 meV when squeezed and by +43 meV when stretched, so dE/d ln V is 2.10 eV and dE/dP is −113.7 meV per GPa.", "The least direct gap changes by −39 meV when squeezed and by +40 meV when stretched, so its dE/d ln V is 1.97 eV and its dE/dP is −106.2 meV per GPa.", "Its elastic constants didn't settle whether the structure is mechanically stable, and these results are for it with its symmetry kept.", "The remaining notes are on the crystal's structure and ground state.", "At its size, the gap in r²SCAN+rVV10 is typically 20 to 40% too narrow, by our tests, and can be under half the real one."]}, "run_times": {"this_property": ["r²SCAN+rVV10 relaxation in a fixed cell, 5 runs (10 atoms, 5×5×5 k-mesh): from 7 s (1 step) to 18 s (4 steps) on 16 vCPUs (Intel Xeon), summing to 62 s.", "r²SCAN+rVV10 single point with band energies, 3 runs (10 atoms, 4×4×4 k-mesh, bands at 17 k-points): 15 to 24 s each on 4 vCPUs (Intel Xeon), summing to 54 s.", "Together these used 20 vCPU-minutes."]}}